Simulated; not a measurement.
{"formula": "HfW2", "space_group": "Fd-3m", "property": "optical response and colour of a metal", "method": {"name": "r²SCAN", "program": "dft", "known_error": "In our tests on 21 metals, its reflectance near 633 nm missed the measured one by 4 percentage points in the median, but by 19 to 28 in copper, TiN and AuAl₂, and in an earlier test by 38 in VN."}, "notes": ["The spectrum is that of independent particles, without local fields or spin–orbit coupling. The free electrons' damping isn't calculated, but taken as 0.1 eV. The transitions between bands are smeared by 0.1 eV, and their lifetimes, which would smooth peaks and dips, are left out.", "A reflectance is a flat surface's at normal incidence, and the colour is that of its mirror reflection in daylight. They and ε are means over polarisations. The film is free-standing and has that mean ε, and the sunlight is AM1.5G. The sphere is far smaller than the wavelength, and a value for a range is a mean over photon energy.", "The lowest plasmon is taken as the first energy at which ε₁ rises through zero with an ε₂ under 2, or under 5 if that zero is sharp. The strongest peak of energy loss can lie far higher. Over 8 eV ε₁ often grazes zero, so the plasmon can be many eV wide, and another zero could have counted. Its energy hasn't been tested against measurement."], "caution": "The crystal's structure or ground state is in some doubt; see the notes after the results.", "values": {"unscreened_plasma_energy_of_free_electrons_eV": 4.62, "lowest_plasmon_eV": 21.62, "interband_onset_eV": null, "reflectance_percent": {"450 nm": 63, "550 nm": 58, "633 nm": 59, "650 nm": 59}, "permittivity_at_633_nm": {"ε1": 10, "ε2": 35}, "interband_ε2": {"0.5 eV": 13, "0.75 eV": 15, "1 eV": 29, "1.25 eV": 29, "1.5 eV": 30, "2 eV": 33, "3 eV": 19, "5 eV": 11}, "colour_CIELAB": {"L*": 81, "a*": 1, "b*": -3, "C*": 3}, "sunlight_absorbed_by_an_opaque_piece_percent": 42, "daylight_through_a_10_nm_film_percent": 13, "absorption_of_a_small_sphere_in_water_um2_per_um3": {"400 to 700 nm": 8.9, "700 to 1350 nm": 3.4}, "mean_interband_ε2_from_800_to_2500_nm": 24}, "structure": {"origin_choice": 2, "cell": {"a": 7.587}, "sites": [["Hf", "8a", 0.125, 0.125, 0.125], ["W", "16d", 0.5, 0.5, 0.5]], "relaxed_in": "r²SCAN", "starting_structure": "a measured one from the Crystallography Open Database"}, "ground_state": {"method": "r²SCAN", "program": "dft", "energy_above_hull_meV_per_atom": 0, "magnetic_order": "none"}, "notes_on_the_results": {"notes": ["The mean ε₁ first rises through zero at 0.69 eV, but with an ε₂ of 18 that is too damped to count as a plasmon. The lowest zero that is sharp, or has little loss, is the plasmon at 21.62 eV.", "Up to 8 eV, the mean ε₂ of the transitions between bands has local peaks of 35 at 2.0 eV and 12 at 6.6 eV. It is already over 1 at 0.3 eV, the lowest energy that is looked at, so no onset is given. A clear window, in which it stays under 1 just above the plasmon, is looked for only where the plasmon lies under 5 eV.", "The absorption of a small sphere of it in water has no strong, clear peak between 0.5 and 5 eV, but rises to 48 μm² per μm³ by 5 eV. The sphere's plasmon needs ε₁ near −3.5 and a small ε₂.", "The remaining notes are on the crystal's structure and ground state.", "Only estimates put some other structures of this formula higher, so one may still be lower. They rest partly on a stored DFT result in the DFT code's r²SCAN, and partly on a structure that a learned potential relaxed, and DFT didn't."]}, "run_times": {"this_property": ["r²SCAN single point with independent-particle optics (6 atoms, 8×8×8 k-mesh, 63 empty bands): 1.9 min on 4 vCPUs (AMD EPYC)."]}}